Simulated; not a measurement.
{"formula": "Na3Tl3VCl8", "space_group": "R-3m", "property": "magnetic ordering temperature, exchange couplings and magnons", "method": {"name": "r²SCAN+U+rVV10 (U = 1 eV on V) fit to collinear orders' energies, with a classical Monte Carlo", "program": "The DFT code and UppASD 6.0.2", "known_error": "On oxides and fluorides with a U it was mostly too low, and came within a quarter of the measured ordering temperature for 7 of 9 in our first test but only 1 of 11 in a second, where it gave 0.1 to 2 times the measured one, and it was far too high for a ferromagnetic iodide."}, "notes": ["These values belong to the calculated collinear order, which may well not be the real one, and another order would have others.", "The couplings are from the energies of collinear orders, with the relaxed crystal held. 6 runs were made, in cells of up to 30 atoms. The k-meshes have 12 to 16 points.", "The model leaves out anisotropy, which can hold a collinear order against a small gain.", "The Curie–Weiss temperature is much rougher than an ordering temperature, and can have the wrong sign where couplings compete.", "A coupling's neighbours are the number of such pairs that an atom of its first site has, on average.", "With the same couplings, quantum spins S would have mean-field and Curie–Weiss temperatures (S + 1)/S times as large as these classical ones.", "With a U the couplings and magnons may still be too strong. Classical spins order too low, which can hide that in the temperature.", "The values leave out spin–orbit coupling.", "The remaining notes are on the crystal's structure and ground state.", "In our tests on five chlorides and bromides, the gap in r²SCAN with a U was up to 1.5 eV too narrow.", "With spin–orbit coupling a gap in r²SCAN+U+rVV10 is usually too narrow, so it needn't be nearer the real one than the gap without.", "r²SCAN+U+rVV10 can choose the wrong magnetic order, or give one to a crystal that really has none."], "caution": "Some of these results are doubtful; see the notes after them.", "values": {"curie_temperature_K": null, "mean_field_temperature_K": null, "curie_weiss_temperature_K": -0.99, "model_keeps_the_order": false, "magnon_bandwidth_meV": null, "mean_spins_with_what_they_induce_μB": {"V": 3.0}, "chief_couplings": [{"pair": "V–V", "distance_Å": 7.97, "neighbours": 6, "J_meV": -0.03}, {"pair": "V–V", "distance_Å": 8.7, "neighbours": 6, "J_meV": -0.01}]}, "structure": {"cell": {"a": 7.97, "c": 22.142}, "sites": [["Na", "9d", 0.5, 0, 0.5], ["Tl", "9e", 0.5, 0, 0], ["V", "3b", 0, 0, 0.5], ["Cl", "6c", 0, 0, 0.2359], ["Cl", "18h", 0.1521, 0.8479, 0.5643]], "relaxed_in": "r²SCAN+U+rVV10 (U = 1 eV on V)", "starting_structure": "a calculated one from the Alexandria database"}, "ground_state": {"method": "r²SCAN+U+rVV10", "program": "dft", "energy_above_hull_meV_per_atom": 41, "magnetic_order": "ferromagnetic", "kind_of_order_is_decided_in_this_method": false}, "notes_on_the_results": {"notes": ["They are fitted to E = −Σ J e·e over pairs of unit vectors, so a positive J favours parallel spins. There are 2 couplings, out to 8.7 Å, which take in those of longer bonds. The fit misses the energies by 0.00 meV per spin, where those energies span 0.17 meV per spin. One of the orders lies 0.17 meV per spin below the calculated order.", "All of one atom's couplings add up to: V −0.26 meV.", "Cooled in UppASD, the model ends in a spiral or canted state, 0.17 meV per spin below this order. In that state the V–V pairs at 7.97 Å that are parallel in this order have a mean cosine of −0.46, and the V–V pairs at 8.70 Å that are parallel in this order have a mean cosine of −0.16.", "In a classical Monte Carlo (UppASD) the cooled state orders at 0.12 K, against 0.36 K in mean field. Since that state isn't the collinear order that was calculated, neither of its temperatures is given as a value. In one direction its order has next to no stiffness, since its layers or chains are hardly coupled or since couplings cancel, and a lone layer or chain of such spins never quite orders. So the Monte Carlo's figure is only an estimate: the temperature at which the order spreads across the finite sample that was simulated, or across one of its layers. Whether and where the real crystal orders would depend on its anisotropy and on quantum fluctuations, which are left out.", "The remaining notes are on the crystal's structure and ground state.", "The magnetic order is undecided, since the lowest states are too close to rank with confidence. The spins lie 8.0 Å or more apart and hardly couple, so they would be paramagnetic at all but the lowest temperatures."]}, "run_times": {"this_property": ["r²SCAN+U+rVV10 single point, 6 runs (30 atoms, spin-polarised): from 11 s (16 k-points) to 22 s (15 k-points) on 16 vCPUs, summing to 1.7 min.", "UppASD, classical Heisenberg Monte Carlo temperature scan with the model's ground state (1 spin and 6 couplings per cell, supercells of some thousands of spins): 25 s on 16 vCPUs (AMD EPYC).", "Together these used 34 vCPU-minutes."]}}